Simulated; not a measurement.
{"formula": "CoPdZn6", "space_group": "P4/mmm", "property": "relaxed structure and formation energy", "method": {"name": "r²SCAN", "program": "dft", "known_error": "On magnetic metals in our tests, it missed measured formation enthalpies by 0.08 eV per atom and volumes by 2% on average. Its competing phases and elements may have used any of our builds. Put on one zero, their energies agreed within 0.13 meV per atom in nine of ten, but about one magnetic run in fifty ended in another state."}, "notes": ["A learned potential took the relaxation's first steps, and DFT finished it. No distortion of lower symmetry was looked for, except any that an order of spins or orbitals brings, so the crystal may be unstable against one.", "The hull is built from a list of measured and predicted phases of these elements, in the same method. Most of those were relaxed by a learned potential and then loosely by DFT, which in a few left the potential's cell as it was.", "In our tests the cohesive energies of 22 transition metals missed by 0.4 eV per atom on average, and a compound carries its elements' errors in proportion.", "The states at the Fermi level are averaged over about 0.1 eV.", "A label such as Zn1 counts that element's sites, in the structure's order.", "Our list of phases has no other structure of this formula, so none was compared.", "r²SCAN puts the magnetic metals Cr, Fe and Co too low in energy beside many of their compounds, so one that has been made can seem unstable, most of all where that element is among its competing phases. In our tests, the formation energies of CoSb, Co₂P, Zr₂Co, HfCo₂, FeGe, FeSi and Cr₃Si lay about 0.1 to 0.2 eV per atom above measured ones, but those of Pt's alloys with Cr or Fe (CrPt₃, FePt, FePt₃ and Fe₃Pt) lay about as far below.", "r²SCAN can give a metal moments that are too large, or that the real one lacks, and can choose the wrong order."], "values": {"formation_energy_eV_per_atom": -0.179, "energy_above_hull_meV_per_atom": 46, "cohesive_energy_eV_per_atom": 2.39, "band_gap_eV": 0.0, "states_at_fermi_level_per_eV_per_atom": 0.3, "unenhanced_sommerfeld_coefficient_mJ_per_K2_per_mol_of_atoms": 0.7, "density_g_per_cm3": 8.67, "volume_Å3_per_atom": 13.35, "magnetic_order": "antiferromagnetic", "kind_of_order_is_decided_in_this_method": true, "net_moment_μB_per_formula_unit": 0.0, "dimensions_of_bonding": 3, "is_polar": false, "nearest_neighbours_Å": {"Co–Zn": 2.58, "Zn–Zn": 2.58, "Pd–Zn": 2.69}, "neighbours": {"Co": "12 Zn (8 at 2.58 and 4 at 2.73 Å) [cuboctahedron]", "Pd": "12 Zn (8 at 2.69 and 4 at 2.73 Å) [cuboctahedron]", "Zn1": "8 Zn at 2.58 Å and 4 Co at 2.73 Å [cuboctahedron]", "Zn2": "8 Zn at 2.69 Å and 4 Pd at 2.73 Å [cuboctahedron]", "Zn3": "2 Co at 2.58 Å, 8 Zn (2 at 2.58, 2 at 2.69 and 4 at 2.73 Å) and 2 Pd at 2.69 Å [cuboctahedron]"}, "shortest_distances_of_other_pairs_Å": {"Co–Pd": 3.59, "Co–Co": 3.86, "Pd–Pd": 3.86}, "lowest_mixture_of_other_formulas": [{"formula": "Pd2Zn11", "space_group": "I-43m", "share_of_atoms": 0.487, "formation_energy_eV_per_atom": -0.261, "structure_is_by_analogy": true}, {"formula": "Co2Zn3", "space_group": "P4_132", "share_of_atoms": 0.312, "formation_energy_eV_per_atom": -0.069, "structure_is_from": "our own calculations"}, {"formula": "PdZn3", "space_group": "I4/mmm", "share_of_atoms": 0.2, "formation_energy_eV_per_atom": -0.376, "structure_is_from": "the Materials Project"}], "energy_above_that_mixture_meV_per_atom": 46}, "structure": {"cell": {"a": 3.858, "c": 7.175}, "sites": [["Co", "1a", 0, 0, 0], ["Pd", "1b", 0, 0, 0.5], ["Zn", "1c", 0.5, 0.5, 0], ["Zn", "1d", 0.5, 0.5, 0.5], ["Zn", "4i", 0, 0.5, 0.2392]], "relaxed_in": "r²SCAN", "before_relaxation": {"source": "a calculated one from the Alexandria database", "space_group": "P4/mmm", "cell": {"a": 3.802, "c": 7.606}, "sites": [["Co", "1a", 0, 0, 0], ["Pd", "1b", 0, 0, 0.5], ["Zn", "1c", 0.5, 0.5, 0], ["Zn", "1d", 0.5, 0.5, 0.5], ["Zn", "4i", 0, 0.5, 0.2383]]}}, "notes_on_the_results": {"notes": ["The formation energy is relative to ferromagnetic fcc Co (lower in r²SCAN than its usual form), fcc Pd (ferromagnetic in r²SCAN, unlike the real metal; the moments lower that metal by about 10 meV per Pd atom) and hcp Zn.", "Its electrons could fill whole bands, but these overlap the next by at least 1.13 eV."]}, "run_times": {"relaxation_and_ground_state": ["The learned potential PET-OMat, first guess at the structure, which DFT may not use (8 atoms): 7 s on 4 vCPUs (AMD EPYC).", "r²SCAN single point, 10 runs: from 7 s (8 atoms, 294 k-points, light settings) to 39 s (16 atoms, 147 k-points, spin-polarised, light settings) on 4 vCPUs, summing to 3.9 min.", "r²SCAN single point, 3 runs (16 atoms, spin-polarised): from 10 s (150 k-points, light settings) to 17 s (400 k-points) on 16 vCPUs (AMD EPYC), summing to 40 s.", "r²SCAN relaxation, 4 runs (spin-polarised): from 8 s (8 atoms, 384 k-points, 2 steps) to 43 s (16 atoms, 400 k-points, 10 steps) on 16 vCPUs (AMD EPYC), summing to 89 s.", "r²SCAN relaxation, 2 runs (16 atoms, spin-polarised): 8.0 min (400 k-points, 10 steps) and 12 min (200 k-points, 11 steps) on 16 vCPUs (AMD EPYC).", "r²SCAN single point, 2 runs (16 atoms, 400 k-points, spin-polarised): 2.0 to 2.1 min each on 16 vCPUs (AMD EPYC).", "r²SCAN single point with band energies (16 atoms, 400 k-points, bands at 111 k-points, spin-polarised): 31 s on 16 vCPUs (AMD EPYC).", "Together these used 7.3 vCPU-hours."]}}